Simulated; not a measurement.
{"formula": "YSb2", "space_group": "C2/m", "property": "Mössbauer parameters", "of": {"nucleus": "121Sb"}, "method": {"name": "r²SCAN+rVV10", "program": "dft", "known_error": "In our tests its isomer shifts missed 16 measured ones by 0.5 mm/s on average, and its quadrupole couplings missed 83 measured ones of various elements, three of them Sb's, by 10% in the median."}, "notes": ["The parameters are for atoms at rest. Velocities are for the γ ray of 37.13 keV. The coupling is eQVzz, for the ground level's tabulated quadrupole moment Q of −543 mb (Stone, IAEA, INDC(NDS)-0833, 2021). A site's number counts its element's sites in the structure's order.", "The isomer shift is against InSb, from the density at the nucleus by a straight line that is fitted to the measured shifts of 16 sites. In our tests that line put InSb itself at +0.47 mm/s, and not at zero. How well it ranks similar crystals hasn't been tested.", "Spin–orbit coupling is left out, which can move the gradients at and beside Sb. In our tests it moved some heavy elements' by next to nothing, and Bi's in Bi₂Se₃ by over half."], "structure": {"cell": {"a": 6.007, "b": 6.147, "c": 9.076, "beta": 99.45}, "sites": [["Y", "4i", 0.2008, 0, 0.722], ["Sb", "4g", 0, 0.2477, 0], ["Sb", "4i", 0.3287, 0, 0.3732]], "relaxed_in": "r²SCAN+rVV10", "starting_structure": "a calculated one from the Alexandria database"}, "values": {"sites": {"Sb1": {"isomer_shift_mm_per_s": -1.18, "quadrupole_coupling_mm_per_s": 15.97, "Vzz_1e21_V_per_m2": -36.4, "asymmetry": 0.01, "Vzz_axis": "at 87° to its shortest bond (to Sb)"}, "Sb2": {"isomer_shift_mm_per_s": 0.32, "quadrupole_coupling_mm_per_s": -16.08, "Vzz_1e21_V_per_m2": 36.7, "asymmetry": 0.07, "Vzz_axis": "towards a neighbouring Sb"}}, "mean_isomer_shift_mm_per_s": -0.43}, "ground_state": {"method": "r²SCAN+rVV10", "program": "dft", "energy_above_hull_meV_per_atom": 48, "magnetic_order": "none"}, "notes_on_the_results": {"notes": ["By Löwdin's projections, Sb1's valence shell holds 1.66 s and 3.41 p electrons, of which the p orbital along the axis of Vzz holds 1.39 electrons, and the two across it 1.01 each on average; Sb2's valence shell holds 1.60 s and 3.68 p electrons, of which the p orbital along the axis of Vzz holds 0.96 electrons, and the two across it 1.36 each on average. These counts move charge from anions to cations, so they compare only between sites with like neighbours, and to about 0.03 electron. In our tests such counts followed large changes of a gradient, but not always those of about 10%. In a few test crystals an s electron was worth about −19 mm/s of shift, and a p electron +1."]}, "run_times": {"this_property": ["r²SCAN+rVV10 single point with electric field gradients, 2 runs (6 atoms): 15 s (2,527 k-points) and 23 s (1,296 k-points) on 16 vCPUs.", "r²SCAN+rVV10 single point (6 atoms, 600 k-points): 8 s on 16 vCPUs (Intel Xeon).", "Together these used 12 vCPU-minutes."]}}